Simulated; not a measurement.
{"formula": "Ra2NiTe3O12", "space_group": "R-3m", "property": "refractive index and optical absorption", "method": {"name": "r²SCAN+U by independent particles, moved to HSE06's gap, without excitons, local fields, phonons or spin–orbit coupling", "program": "dft", "known_error": "We have no test on magnets, and in our tests on 54 other crystals with direct gaps over 1.2 eV, it missed the refractive index measured below the gap by 3% on average."}, "notes": ["In a magnet one shift for all transitions is crude, and those within an ion's own shell, which colour many such crystals, are missing. If p, d or f levels of Te form a band edge, spin–orbit coupling mixes them, which can brighten a weak or forbidden transition, though not one that parity forbids, and can shrink the spread between polarisations.", "The onsets share the error of HSE06's gap. In our tests on 44 magnetic insulators of 3d metals, HSE06 missed the measured gap, mostly an edge of absorption, by 0.7 eV on average, and was usually too wide.", "The remaining notes are on the crystal's structure and ground state.", "Nearly all the compounds of Ra from which the hull is built are copies of like elements' compounds, so a missing competing phase is likelier than usual.", "In our tests on oxides of divalent Mn or Ni, the gap in r²SCAN with a U was mostly too narrow, by up to 1.8 eV.", "r²SCAN+U can choose the wrong magnetic order, or give one to a crystal that really has none."], "caution": "The crystal's structure or ground state is in some doubt; see the notes after the results.", "structure": {"cell": {"a": 7.281, "c": 17.09}, "sites": [["Ra", "6c", 0, 0, 0.3655], ["Ni", "3a", 0, 0, 0], ["Te", "9d", 0.5, 0, 0.5], ["O", "18h", 0.1325, 0.8675, 0.1888], ["O", "18h", 0.1405, 0.8595, 0.9402]], "relaxed_in": "r²SCAN+U (U = 2.4 eV on Ni)", "starting_structure": "a guess, made by putting other elements into another crystal's structure, with its cell estimated from like compounds, by learned potentials and a fit to DFT's volumes"}, "values": {"refractive_index_at_long_wavelengths": 1.93, "electronic_permittivity": 3.72, "refractive_index_at_589_nm": 1.97, "refractive_index_at_589_nm_by_polarisation": {"across c": 1.95, "along c": 2.02}, "birefringence_at_long_wavelengths": 0.061, "birefringence_at_589_nm": 0.068, "abbe_number": 28, "onset_of_direct_absorption_at_1_per_μm_eV": 3.64, "onset_above_band_gap_eV": 0.82, "onset_of_direct_absorption_at_10_per_μm_eV": 4.48, "direct_absorption_at_589_nm_per_μm": 0, "efficiency_of_an_ideal_solar_cell_0.5_μm_thick_by_direct_absorption_percent": 1.4}, "ground_state": {"method": "r²SCAN+U", "program": "dft", "energy_above_hull_meV_per_atom": 17, "magnetic_order": "antiferromagnetic", "kind_of_order_is_decided_in_this_method": false}, "notes_on_the_results": {"notes": ["Every transition is moved up by 0.92 eV, which makes the least direct gap 2.82 eV, as in HSE06. That is also its band gap.", "The transition across r²SCAN+U's least direct gap is forbidden or nearly so: its Kane energy 2|p|²/m is under 0.01 eV. The first transition at that point whose mean Kane energy is 1 eV or more lies 1.28 eV higher.", "Direct absorption that is under 1 per μm, but can still matter in a thick piece, begins at the least direct gap of 2.82 eV.", "Some polarisation reaches 1 per μm at 3.58 eV, and at 3.69 eV all of them do, a spread of 0.10 eV. By axis, it is first reached at 3.67 eV across c and 3.59 eV along c.", "Sunlight (AM1.5G) offers 3.0 mA/cm² above the band gap of 2.82 eV, of which a film 500 nm thick on a mirror, with no reflection at its front, absorbs 0.6. With only the radiative loss of a perfect absorber with that gap, a film's efficiency would be 1.4%.", "The remaining notes are on the crystal's structure and ground state.", "The magnetic order is undecided, since the lowest states are too close to rank with confidence. The spins lie 7.1 Å or more apart and hardly couple, so they would be paramagnetic at all but the lowest temperatures.", "The gap depends on the order: in r²SCAN+U and on the same k-points, another state, with a net moment of 2.0 μB per formula unit, has a gap that is 0.10 eV narrower."]}, "run_times": {"this_property": ["HSE06 single point (36 atoms, 9 k-points, spin-polarised): 33 s on 32 vCPUs (Intel Xeon).", "r²SCAN+U single point with independent-particle optics, 2 runs (36 atoms, 108 k-points, spin-polarised): 3.0 min (1 k-point for the optics, 82 empty bands) and 4.6 h (141 empty bands, k·p interpolation between the k-points) on 16 vCPUs (Intel Xeon).", "Together these used 74 vCPU-hours."]}}